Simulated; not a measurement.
{"formula": "Ca2LaYTe4", "space_group": "P2/m", "property": "electric field gradients and quadrupole couplings", "method": {"name": "r²SCAN+rVV10", "program": "dft", "known_error": "In our tests on 74 crystals, 83 quadrupole couplings of various elements lay typically 10% from the measured ones, and within 25% four times in five, though small ones can be far off."}, "notes": ["The gradients are for atoms at rest. Vzz is the tensor's principal value of largest size. A coupling is the size of eQVzz/h, for the isotope's tabulated quadrupole moment Q (Stone, IAEA, INDC(NDS)-0833, 2021). A site's number counts its element's sites in the structure's order.", "Spin–orbit coupling is left out, which can move the gradients at and beside Te. In our tests it moved some heavy elements' by next to nothing, and Bi's in Bi₂Se₃ by over half."], "caution": "Some of these results are doubtful; see the notes after them.", "values": {"sites": {"Ca1": {"Vzz_1e21_V_per_m2": -0.08, "asymmetry": 0.98, "isotope": "43Ca", "quadrupole_coupling_size_MHz": 0.08, "highest_NQR_line_MHz": 0.015}, "Ca2": {"Vzz_1e21_V_per_m2": 0.11, "asymmetry": 0.92, "isotope": "43Ca", "quadrupole_coupling_size_MHz": 0.104, "highest_NQR_line_MHz": 0.02}, "La": {"Vzz_1e21_V_per_m2": -0.66, "asymmetry": 0.29, "Vzz_axis": "at 46° to its shortest bond (to Te)", "isotope": "139La", "quadrupole_coupling_size_MHz": 3.31, "highest_NQR_line_MHz": 0.703}, "Y": {"Vzz_1e21_V_per_m2": -0.63, "asymmetry": 0.48}, "Te1": {"Vzz_1e21_V_per_m2": 5.87, "asymmetry": 0.02}, "Te2": {"Vzz_1e21_V_per_m2": -5.82, "asymmetry": 0.17}}}, "structure": {"cell": {"a": 7.691, "b": 4.427, "c": 7.808, "beta": 109.05}, "sites": [["Ca", "1a", 0, 0, 0], ["Ca", "1e", 0.5, 0.5, 0], ["La", "1f", 0, 0.5, 0.5], ["Y", "1g", 0.5, 0, 0.5], ["Te", "2m", 0.2606, 0, 0.7565], ["Te", "2n", 0.2579, 0.5, 0.2496]], "relaxed_in": "r²SCAN+rVV10", "starting_structure": "a calculated one from the Alexandria database"}, "ground_state": {"method": "r²SCAN+rVV10", "program": "dft", "energy_above_hull_meV_per_atom": 43, "magnetic_order": "none"}, "notes_on_the_results": {"notes": ["At La, a coarser mesh of k-points changes the gradient by 7%.", "At Ca1, Ca2, Y, Te1 and Te2, a coarser mesh of k-points may change the gradient by up to a quarter, or by 0.04 × 10²¹ V/m² where it is small.", "Where the asymmetry is near 1, Vzz's sign and axis say little."]}, "run_times": {"this_property": ["r²SCAN+rVV10 single point with electric field gradients, 2 runs (8 atoms): 57 s (1,620 k-points) and 66 s (770 k-points) on 16 vCPUs (Intel Xeon)."]}}